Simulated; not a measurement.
{"title": "SiH₃CH₃(g) → SiH₂CH₃* + H*, at the two atoms of one dimer (bare Si and bare Sb) on Si(001)-2×1", "sort": "dissociative adsorption", "process": "epitaxy on Si from the vapour, or its doping, pretreatment or contamination", "equation": "SiH₃CH₃(g) → SiH₂CH₃* + H*", "surface": "Si(001)-2×1: rows of dimers, eight to a cell. It is clean. The site is the two atoms of one dimer (Si and Sb), which are bare. In the equation, * marks a group on the surface.", "molecules": ["methylsilane"], "series": [{"series": "dissociative adsorption, as the site's atoms change (reaction: SiH₃CH₃(g) → SiH₂CH₃* + H*; crystal: Si; face: (001)-2×1; cover of the other sites: none; site: the two atoms of one dimer)", "what_changes": "the site's atoms", "here": "at the two atoms of one dimer (bare Si and bare Sb)"}, {"series": "dissociative adsorption, as the reaction changes (crystal: Si; face: (001)-2×1; cover of the other sites: none; at the two atoms of one dimer (bare Si and bare Sb))", "what_changes": "the reaction", "here": "SiH₃CH₃(g) → SiH₂CH₃* + H*"}], "method": {"slab": "The slab has 7 atomic layers, and was built at the bulk's r²SCAN+rVV10 lattice constants. Its lowest two layers are held, as is the underside's ending of H. The top's reconstruction and cover were chosen, and weren't tested against others. For this record DFT relaxed all but the 64 held atoms of the slab's 144 (Si₁₁₁SbH₃₂), in a periodic cell of 15.37 by 15.37 Å at 90° (2.36 nm²) that is 27.5 Å high.", "dft": "Plane-wave PAW DFT in our DFT code, with a cutoff of 510 eV (around which the plane waves fade out), the single k-point (0.25, 0.25), Gaussian smearing of 0.02 eV and a dipole correction. Each gas is one molecule in a box, at the same cutoff. Structures were converged on r²SCAN+rVV10's own forces, to 0.03 eV/Å unless a doubt says otherwise, by our optimiser, in which a learned potential only chooses the next point. Each energy is then a single point with a search for lower electronic states, magnetic ones included. The values in HSE06-D3(BJ), rev-vdW-DF2 and RPBE are such single points on r²SCAN+rVV10's structures, and not those methods' own minima or saddles. RPBE has no dispersion term, so can put a state that dispersion binds, as it does a large adsorbed molecule, far too high.", "search": "Paths were searched with the potential PET-MAD (PET-MAD-S 1.6, learned from r²SCAN without spin), with D3(BJ) added. From 2 choices of reacting atoms it relaxed 250 poses with the bonds half made, tried to climb from 47 of them to saddles, and drove the bonds from 52 other starts, and found 6 paths, repeats included. The choices were of these sorts: SiH₂CH₃ goes to the Si atom and H to the Sb atom; SiH₂CH₃ goes to the Sb atom and H to the Si atom. Some of those tries were on this slab with its other bare atoms of group IV capped by H, since the potential can let them catch the fragments. A saddle from there was only a first guess on the bare slab. 4 of the lowest paths were then tried in DFT. The record gives one that runs downhill from the gas if there is one, and otherwise the lowest, preferring those without side reactions. Each saddle has a negative curvature in DFT, and was followed down on both sides. A lower path, or another reaction altogether, may exist. Any barrier between the gas and the path's start wasn't searched for in DFT.", "zero_point_terms": "They are harmonic, from the vibrations of 14 atoms at and around the reacting bonds, with all the others held. Each is for r²SCAN+rVV10's own states, and needn't suit a method whose value is between others.", "warnings": "The optimiser's points go through the program's interface for dynamics, which can warn of a trajectory's energy whenever the search jumps to an unrelated structure. A real change of electronic state at a given structure shows against its single point, and is then listed as a doubt."}, "known_errors": ["This sort of step missed our check against measurements. Against 3 measured activation energies of hydrides' and HCl's sticking on Si(001) and Ge(001), with zero-point terms added and the lowest of our mechanisms for each, r²SCAN+rVV10 was off by 0.33 eV on average (98% of their mean size), and too low in each. On the same structures the error was 0.26 eV (77%) in HSE06-D3(BJ), 0.21 eV (62%) in rev-vdW-DF2, 0.19 eV (57%) in RPBE. An apparent activation energy of sticking is only a rough measure of the saddle's energy from the gas.", "In 94 random steps of this kind, a second search with two to four times the tries found a path more than 0.1 eV lower, or one with no barrier, in 6, where barriers averaged 1.0 eV. Six slower ones hadn't ended, and neither search can find a mechanism that wasn't among its routes.", "On our structures, mostly of non-metals, VASP's single points repeated 133 of r²SCAN+rVV10's barriers to 0.008 eV on average (1% of their mean size), and 159 reaction energies to 0.012 eV (1%). A finer k-mesh moved such values by under 0.01 eV on average (under 1%), and by 0.17 eV at most.", "Energies are electronic ones, extrapolated to no smearing, with no zero-point, thermal or entropy terms and no spin–orbit coupling. They hold for this slab and coverage, and the slab's size wasn't varied for this case."], "reacting_bonds": {"site_and_mechanism": "SiH₂CH₃ goes to the Sb atom and H to the Si atom", "bonds_to_form": ["Si145–Sb12", "H150–Si11"], "bonds_to_break": ["Si145–H150"]}, "outcome": "One saddle was found on the path.", "values": [{"quantity": "barrier", "definition": "The energy of the saddle less that of the path's start.", "eV": {"r²SCAN+rVV10": 0.69, "HSE06-D3(BJ)": 0.73, "rev-vdW-DF2": 0.7, "RPBE": 0.64}, "agreement": "The slab's 3 methods with dispersion span 0.04 eV, or 6% of r²SCAN+rVV10's value.", "zero_point_term_to_add_eV": {"r²SCAN+rVV10": -0.02}}, {"quantity": "saddle's energy from the gas", "definition": "The energy of the saddle less that of the reactants apart. It's negative where the saddle lies below the gas's level.", "eV": {"r²SCAN+rVV10": 0.28, "HSE06-D3(BJ)": 0.24, "rev-vdW-DF2": 0.26, "RPBE": 0.75}, "agreement": "The slab's 3 methods with dispersion agree on the sign, and span 0.04 eV, or 14% of r²SCAN+rVV10's value. RPBE, without dispersion, has the same sign as r²SCAN+rVV10.", "zero_point_term_to_add_eV": {"r²SCAN+rVV10": 0.0}}, {"quantity": "reverse barrier", "definition": "The energy of the saddle less that of the path's end.", "eV": {"r²SCAN+rVV10": 1.18, "HSE06-D3(BJ)": 1.25, "rev-vdW-DF2": 1.07, "RPBE": 1.11}, "agreement": "The slab's 3 methods with dispersion span 0.18 eV, or 15% of r²SCAN+rVV10's value.", "zero_point_term_to_add_eV": {"r²SCAN+rVV10": -0.04}}, {"quantity": "largest rise", "definition": "Each method's own largest rise from one state to a later one, between the reactants and the products, among the states that it calculated. In r²SCAN+rVV10 it's from the path's start to the saddle.", "eV": {"r²SCAN+rVV10": 0.69, "HSE06-D3(BJ)": 0.73, "rev-vdW-DF2": 0.7, "RPBE": 0.75}, "agreement": "The slab's 3 methods with dispersion span 0.04 eV, or 6% of r²SCAN+rVV10's value.", "zero_point_term_to_add_eV": {"r²SCAN+rVV10": -0.02}}, {"quantity": "adsorption energy", "definition": "The energy of the path's start less that of the reactants apart. It's negative where the gas binds, before it reacts. Only places near the reacting sites were searched.", "eV": {"r²SCAN+rVV10": -0.42, "HSE06-D3(BJ)": -0.49, "rev-vdW-DF2": -0.45, "RPBE": 0.12}, "agreement": "The slab's 3 methods with dispersion agree on the sign, and span 0.07 eV, or 17% of r²SCAN+rVV10's value. RPBE, without dispersion, has the opposite sign to r²SCAN+rVV10.", "zero_point_term_to_add_eV": {"r²SCAN+rVV10": 0.02}}, {"quantity": "reaction energy", "definition": "The energy of the path's end less that of the reactants apart. It's negative where the step releases energy. The product is the minimum in which this path ends, and may not be the lowest.", "eV": {"r²SCAN+rVV10": -0.9, "HSE06-D3(BJ)": -1.01, "rev-vdW-DF2": -0.81, "RPBE": -0.36}, "agreement": "The slab's 3 methods with dispersion agree on the sign, and span 0.20 eV, or 22% of r²SCAN+rVV10's value. RPBE, without dispersion, has the same sign as r²SCAN+rVV10.", "zero_point_term_to_add_eV": {"r²SCAN+rVV10": 0.03}}], "rate_constants": {"about": "log₁₀ of rates in s⁻¹ over one saddle at one site, by harmonic transition-state theory. Each takes its method's energies, and r²SCAN+rVV10's quantum vibrations of the atoms that the zero-point terms cover, with those under 50 cm⁻¹ raised to that. The spread is that of the methods with dispersion. It isn't the whole error, since tunnelling, other paths, anharmonic motion and the other atoms' entropy are left out. None is given where a barrier is too low for the theory, or from a molecule that the method binds by under 3kT. They haven't been checked against measurements, and aren't rates of growth or etching.", "tables": [{"of": "From the gas over the saddle. It's for a free site and an ideal gas at 1 Torr, and holds while adsorbed molecules mostly desorb again. None is given where they would mostly fill the site.", "rates": [{"celsius": 400, "log10_per_second": {"r²SCAN+rVV10": -0.6, "HSE06-D3(BJ)": -0.3, "rev-vdW-DF2": -0.4, "RPBE": -4.1}, "spread_in_decades": 0.3}, {"celsius": 600, "log10_per_second": {"r²SCAN+rVV10": 0.1, "HSE06-D3(BJ)": 0.3, "rev-vdW-DF2": 0.2, "RPBE": -2.7}, "spread_in_decades": 0.2}, {"celsius": 800, "log10_per_second": {"r²SCAN+rVV10": 0.5, "HSE06-D3(BJ)": 0.7, "rev-vdW-DF2": 0.6, "RPBE": -1.7}, "spread_in_decades": 0.2}, {"celsius": 1000, "log10_per_second": {"r²SCAN+rVV10": 0.9, "HSE06-D3(BJ)": 1.0, "rev-vdW-DF2": 0.9, "RPBE": -1.0}, "spread_in_decades": 0.1}]}, {"of": "From the path's start over the saddle. The molecule can desorb instead, so this doesn't rank gases by how readily they react.", "rates": [{"celsius": 400, "log10_per_second": {"r²SCAN+rVV10": 7.1, "HSE06-D3(BJ)": 6.9, "rev-vdW-DF2": 7.1, "RPBE": null}, "spread_in_decades": 0.2}, {"celsius": 600, "log10_per_second": {"r²SCAN+rVV10": 8.3, "HSE06-D3(BJ)": 8.1, "rev-vdW-DF2": 8.3, "RPBE": null}, "spread_in_decades": 0.2}, {"celsius": 800, "log10_per_second": {"r²SCAN+rVV10": 9.1, "HSE06-D3(BJ)": 8.9, "rev-vdW-DF2": 9.0, "RPBE": null}, "spread_in_decades": 0.2}, {"celsius": 1000, "log10_per_second": {"r²SCAN+rVV10": 9.6, "HSE06-D3(BJ)": 9.4, "rev-vdW-DF2": 9.5, "RPBE": null}, "spread_in_decades": 0.2}]}, {"of": "Backwards from the path's end over the saddle.", "rates": [{"celsius": 400, "log10_per_second": {"r²SCAN+rVV10": 4.0, "HSE06-D3(BJ)": 3.5, "rev-vdW-DF2": 4.8, "RPBE": 4.5}, "spread_in_decades": 1.3}, {"celsius": 600, "log10_per_second": {"r²SCAN+rVV10": 6.0, "HSE06-D3(BJ)": 5.6, "rev-vdW-DF2": 6.6, "RPBE": 6.4}, "spread_in_decades": 1.0}, {"celsius": 800, "log10_per_second": {"r²SCAN+rVV10": 7.3, "HSE06-D3(BJ)": 6.9, "rev-vdW-DF2": 7.7, "RPBE": 7.6}, "spread_in_decades": 0.8}, {"celsius": 1000, "log10_per_second": {"r²SCAN+rVV10": 8.1, "HSE06-D3(BJ)": 7.8, "rev-vdW-DF2": 8.5, "RPBE": 8.4}, "spread_in_decades": 0.7}]}]}, "notes": ["HSE06-D3(BJ)'s values are less sure, since the program warned of the surface before the step, the path's start, the saddle and the path's end (dispersion reference change, gap may close)."], "states": {"about": "All of these are r²SCAN+rVV10's, unless a key names another method. An atom's number is its place in the cell, and a bonded neighbour is any atom within about 1.3 times the sum of the covalent radii, which at a saddle can be a mere contact. Energies count from the surface before the step, with any arriving gas far away. An imaginary wavenumber is from DFT's curvature along a direction that the optimiser's model gave, so its size is a lower limit. Stiff vibrations are the harmonic ones above 1300 cm⁻¹, of the atoms around the reacting bonds alone. Bader's charges are left out where their basins were doubtful, and on a slab with covalent bonds between like atoms, where their signs can mislead. Löwdin's are on another scale, and are too positive by the electrons that their orbitals miss, as their mean shows. Atoms' moments are Hirshfeld's. A slab's gap and edges are those of the whole thin slab at its k-points, surface states and underside included, so they aren't the material's own. Those points omit Γ, so they can overstate even the slab's gap, and serve only to compare states. Where a molecule has no bound empty level, its LUMO is a state of its box. The dipole is the whole cell's, and is positive where its positive end is on top.", "in_order": [{"state": "the surface before the step", "is": "a minimum", "bonded_neighbours_Å": {"Si11": "Si27 2.34, Si23 2.34, Sb12 2.65", "Sb12": "Si24 2.62, Si28 2.62, Si11 2.65"}, "loewdin_charges_e": {"Si11": 0.03, "Sb12": 0.14, "mean of all atoms": 0.04}, "moments_muB": {"cell": 1.0, "Si11": 0.58}, "gap_eV": {"r²SCAN+rVV10": 0.49, "HSE06-D3(BJ)": 0.82}, "band_edges_from_the_vacuum_eV": {"r²SCAN+rVV10": {"highest_filled": -5.18, "lowest_empty": -4.69}, "HSE06-D3(BJ)": {"highest_filled": -5.3, "lowest_empty": -4.48}}, "dipole_e_Å": -0.27}, {"state": "the arriving gas", "is": "a molecule of SiCH₆", "lengths_Å": {"Si145–H150": 1.48}, "stiff_vibrations_per_cm": [1457, 1458, 2216, 2217, 2221, 3039, 3117, 3118], "bonded_neighbours_Å": {"Si145": "H152 1.48, H151 1.48, H150 1.48, C146 1.87", "H150": "Si145 1.48"}, "loewdin_charges_e": {"Si145": 0.74, "H150": -0.1, "mean of all atoms": 0.04}, "homo_lumo_gap_eV": {"r²SCAN+rVV10": 8.06, "HSE06-D3(BJ)": 8.33}}, {"state": "the path's start", "is": "a minimum", "energy_eV": -0.42, "lengths_Å": {"Si145–Sb12": 4.13, "H150–Si11": 1.75, "Si145–H150": 1.57}, "stiff_vibrations_per_cm": [1433, 1440, 1821, 2246, 2269, 3012, 3097, 3106], "bonded_neighbours_Å": {"Si11": "H150 1.75, Si23 2.33, Si27 2.33, Sb12 2.64", "Sb12": "Si28 2.62, Si24 2.62, Si11 2.64", "Si145": "H152 1.48, H151 1.48, H150 1.57, C146 1.85", "H150": "Si145 1.57, Si11 1.75"}, "loewdin_charges_e": {"Si11": 0.23, "Sb12": 0.11, "Si145": 0.86, "H150": -0.11, "mean of all atoms": 0.04}, "moments_muB": {"cell": 1.0, "Si8": 0.13, "Si3": 0.12, "Si16": 0.12}, "gap_eV": {"r²SCAN+rVV10": 0.13, "HSE06-D3(BJ)": 0.19}, "dipole_e_Å": 0.26}, {"state": "the saddle", "is": "a saddle", "energy_eV": 0.28, "lengths_Å": {"Si145–Sb12": 2.98, "H150–Si11": 1.54, "Si145–H150": 1.97}, "angles_deg": {"H150–Si145–Sb12": 78, "Si145–H150–Si11": 118}, "imaginary_wavenumber_per_cm": 216, "stiff_vibrations_per_cm": [1433, 1450, 1955, 2201, 2252, 3013, 3093, 3124], "bonded_neighbours_Å": {"Si11": "H150 1.54, Si23 2.35, Si27 2.36, Sb12 2.64", "Sb12": "Si24 2.61, Si28 2.64, Si11 2.64, Si145 2.98", "Si145": "H151 1.48, H152 1.48, C146 1.86, Sb12 2.98", "H150": "Si11 1.54"}, "loewdin_charges_e": {"Si11": 0.19, "Sb12": 0.12, "Si145": 0.77, "H150": -0.07, "mean of all atoms": 0.04}, "moments_muB": {"cell": -1.0, "Si16": -0.14, "Si3": -0.13, "Si8": -0.11}, "gap_eV": {"r²SCAN+rVV10": 0.12, "HSE06-D3(BJ)": 0.21}, "dipole_e_Å": 0.21}, {"state": "the path's end", "is": "a minimum", "energy_eV": -0.9, "lengths_Å": {"Si145–Sb12": 2.57, "H150–Si11": 1.49, "Si145–H150": 4.33}, "stiff_vibrations_per_cm": [1444, 1448, 2158, 2211, 2233, 3029, 3109, 3120], "bonded_neighbours_Å": {"Si11": "H150 1.49, Si23 2.35, Si27 2.35, Sb12 2.64", "Sb12": "Si145 2.57, Si24 2.58, Si28 2.58, Si11 2.64", "Si145": "H151 1.48, H152 1.48, C146 1.86, Sb12 2.57", "H150": "Si11 1.49"}, "loewdin_charges_e": {"Si11": 0.18, "Sb12": 0.29, "Si145": 0.66, "H150": -0.04, "mean of all atoms": 0.04}, "moments_muB": {"cell": 1.0, "Si16": 0.15, "Si8": 0.14, "Si3": 0.13}, "gap_eV": {"r²SCAN+rVV10": 0.13, "HSE06-D3(BJ)": 0.22}, "dipole_e_Å": 0.18}]}, "structures": {"about": "Positions in Å of the reacting groups and the atoms that hold them, with the vacuum along +z. The slab is periodic in its plane, so two bonded atoms may be printed a cell apart. The minima and saddles are r²SCAN+rVV10's.", "the path's start": "Si11 8.41 7.68 14.67; Sb12 10.94 7.70 15.42; Si23 7.79 5.63 13.75; Si24 11.44 5.76 13.72; Si27 7.79 9.74 13.75; Si28 11.44 9.62 13.72; Si145 7.49 7.09 17.61; C146 5.93 6.10 17.60; H147 5.79 5.65 18.58; H148 5.06 6.73 17.37; H149 5.99 5.30 16.86; H150 7.60 7.81 16.21; H151 7.50 8.26 18.50; H152 8.73 6.30 17.73", "the saddle": "Si11 8.33 7.69 14.78; Sb12 10.91 7.68 15.34; Si23 7.80 5.65 13.76; Si24 11.42 5.72 13.70; Si27 7.81 9.75 13.75; Si28 11.42 9.68 13.70; Si145 9.09 7.26 17.66; C146 7.53 6.44 18.25; H147 7.66 6.21 19.32; H148 6.65 7.07 18.12; H149 7.37 5.50 17.73; H150 7.82 7.75 16.23; H151 9.24 8.68 18.06; H152 10.23 6.43 18.12", "the path's end": "Si11 8.16 7.68 14.95; Sb12 10.80 7.69 15.12; Si23 7.80 5.67 13.78; Si24 11.44 5.66 13.66; Si27 7.80 9.70 13.78; Si28 11.44 9.72 13.67; Si145 11.91 7.52 17.44; C146 11.38 5.93 18.24; H147 11.84 5.83 19.22; H148 10.30 5.89 18.36; H149 11.68 5.07 17.64; H150 7.71 7.68 16.38; H151 11.50 8.73 18.19; H152 13.36 7.57 17.15"}, "run_times": ["relaxations with the learned potential PET-MAD and D3(BJ) (144 atoms): 79 s on 8 vCPUs (AMD EPYC).", "r²SCAN+rVV10 relaxation in our DFT code, with the learned potential PET-MAD choosing the steps, 6 runs (144 to 152 atoms): 302 to 1,010 s each on 16 vCPUs (AMD EPYC).", "r²SCAN+rVV10 single point in our DFT code, with a search for lower electronic states, 9 runs (144 to 152 atoms): 114 to 687 s each on 16 vCPUs (AMD EPYC, Intel Xeon).", "search for the step's paths with the learned potential PET-MAD and D3(BJ), 2 runs (152 to 166 atoms): 8,185 to 9,048 s each on 16 vCPUs (AMD EPYC).", "r²SCAN+rVV10 relaxation of a molecule in our DFT code, with the learned potential PET-MAD choosing the steps (8 atoms): 19 s on 8 vCPUs (AMD EPYC).", "r²SCAN+rVV10 single point of a molecule in our DFT code, with a search for lower electronic states (8 atoms): 18 s on 8 vCPUs (AMD EPYC).", "r²SCAN+rVV10 search for saddles and their ends in our DFT code, with the learned potential PET-MAD choosing the steps (152 atoms): 6,848 s on 16 vCPUs (AMD EPYC).", "rev-vdW-DF2 single point of a molecule in our DFT code, with a search for lower electronic states (8 atoms): 14 s on 8 vCPUs (AMD EPYC).", "RPBE single point of a molecule in our DFT code, with a search for lower electronic states (8 atoms): 9 s on 8 vCPUs (AMD EPYC).", "HSE06-D3(BJ) single point of a molecule in our DFT code, with a search for lower electronic states (8 atoms): 14 s on 8 vCPUs (AMD EPYC).", "rev-vdW-DF2 single point in our DFT code, with a search for lower electronic states (144 atoms): 164 s on 16 vCPUs (AMD EPYC).", "RPBE single point in our DFT code, with a search for lower electronic states (144 atoms): 111 s on 16 vCPUs (AMD EPYC).", "HSE06-D3(BJ) single point in our DFT code, with a search for lower electronic states (144 atoms): 27 s on one H200.", "rev-vdW-DF2 single points on 3 structures in our DFT code, with a search for lower electronic states (152 atoms): 890 s on 16 vCPUs (Intel Xeon).", "RPBE single points on 3 structures in our DFT code, with a search for lower electronic states (152 atoms): 752 s on 16 vCPUs (AMD EPYC).", "HSE06-D3(BJ) single points on 3 structures in our DFT code, with a search for lower electronic states (152 atoms): 87 s on one H200.", "r²SCAN+rVV10 force constants by finite differences in our DFT code, 4 runs (144 to 152 atoms): 1,509 to 4,560 s each on 16 vCPUs (AMD EPYC, Intel Xeon).", "r²SCAN+rVV10 force constants by finite differences in our DFT code (8 atoms): 98 s on 8 vCPUs (AMD EPYC)."]}